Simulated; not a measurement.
{"formula": "Ba2PdSi", "space_group": "Amm2", "property": "plasma frequency and Fermi velocity", "method": {"name": "r²SCAN", "program": "The DFT code and BoltzTraP2 26.3.1", "known_error": "In our tests on 28 metals, its plasma frequencies missed the measured ones by 13% in the median and were mostly too high, most of all in the magnets Fe and FeSn, at 1.7 and 2.6 times the measured."}, "notes": ["BoltzTraP2 interpolated the bands from 682 irreducible k-points. The sums over the Fermi surface are at 300 K, without spin–orbit coupling. The plasma frequency is Drude's, unscreened. All electrons are taken to have one mean free path λ, which isn't calculated. Correlations that make electrons heavier are left out."], "caution": "The crystal's structure or ground state is in some doubt; see the notes after the results.", "values": {"plasma_frequency_eV": 2.0, "rms_fermi_velocity_1e5_m_per_s": 3.24, "resistivity_times_mean_free_path_1e-16_ohm_m2": 42.3, "lowest_plasma_frequency_eV": 1.09, "highest_plasma_frequency_eV": 2.77, "resistivity_times_mean_free_path_along_best_axis_1e-16_ohm_m2": 23.9, "resistivity_times_mean_free_path_along_worst_axis_1e-16_ohm_m2": 119}, "structure": {"cell": {"a": 4.602, "b": 5.122, "c": 10.825}, "sites": [["Ba", "2a", 0, 0, 0], ["Ba", "2b", 0.5, 0, 0.299], ["Pd", "2a", 0, 0, 0.6872], ["Si", "2b", 0.5, 0, 0.6127]], "relaxed_in": "r²SCAN", "starting_structure": "a calculated one from the Open Quantum Materials Database"}, "ground_state": {"method": "r²SCAN", "program": "dft", "energy_above_hull_meV_per_atom": 48, "magnetic_order": "none"}, "notes_on_the_results": {"notes": ["The plasma frequency is 2.77 eV along a, 1.77 along b and 1.09 along c, with a root mean square of 2.00. On their own k-mesh, these sums have 0.46 states per eV and atom at the Fermi level.", "The resistivity times λ is 23.9 × 10⁻¹⁶ Ω m² along a, 48.1 along b and 119 along c, with a harmonic mean of 42.3.", "The remaining notes are on the crystal's structure and ground state.", "Another structure of this formula, one from Alexandria in space group R3m, lies 23 meV per atom below the crystal."]}, "run_times": {"this_property": ["r²SCAN single point with band energies, 4 runs (4 atoms, 360 k-points): from 31 s (bands at 117 k-points) to 52 s (bands at 320 k-points) on 4 vCPUs (Intel Xeon), summing to 3.0 min.", "r²SCAN single point with band energies (4 atoms, 360 k-points, bands at 682 k-points): 8 s on 16 vCPUs (AMD EPYC).", "BoltzTraP2, band interpolation and Boltzmann transport, 3 runs (4 atoms, 3 bands): from 3 s (117 irreducible k-points) to 4 s (682 irreducible k-points) on 4 vCPUs (AMD EPYC), summing to 10 s.", "Together these used 15 vCPU-minutes."]}}